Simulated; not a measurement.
{"formula": "Li3SbO4", "space_group": "P2/c", "property": "point defect", "of": {"defect": "Li vacancy", "site": ["Li", "2f", 0.5, 0.8891, 0.25]}, "method": {"name": "HSE06 supercell at one k-point, with the atoms held where r²SCAN left them after a search in PBEsol, and corrected for its size", "program": "VASP 6.6.1, with our DFT code for the band gap and the permittivities, and pydefect 0.10.1 for the correction", "known_error": "This sort of defect wasn't checked systematically, but donors' levels deeper than 0.1 eV were 0.3 eV from measured ones on average, and anion vacancies' 0.5 eV; it binds localised holes less deeply than our study in r²SCAN, by up to 2 eV in the widest gaps."}, "notes": ["Charges from +1 to −1 were calculated, in a supercell of 96 atoms whose images lie 9.9 Å apart. There, at one mean-value k-point, away from Γ, VASP relaxed nine defect structures with PBEsol, and then, with r²SCAN, the best at each charge that the defect held. A relaxation stops, often at its first step in the second functional, once it is predicted to gain under 4 meV more in the first or 8 meV in the second, and that gain is counted. One that runs out of steps may have up to 50 meV left. The size correction (after Kumagai and Oba) uses a static permittivity of 11.6 to 14.1 by axis. Of three sites it is on the one that is lowest at a charge of −1, by 0.01 and 0.01 eV in PBEsol. Its other charges were started only there, and on another site its levels may differ.", "The remaining notes are on the crystal's structure and ground state.", "The gap in r²SCAN is typically 20 to 30% too narrow, by our tests."], "caution": "Some of these results are doubtful; see the notes after them.", "values": {"host_band_gap_eV": 5.15, "stable_charges": [0, -1], "further_charges_may_be_stable": true, "transition_levels": [{"charges": "0/-1", "above_valence_band_eV": 1.0, "below_conduction_band_eV": 4.15}]}, "structure": {"cell": {"a": 5.113, "b": 6.079, "c": 5.113, "beta": 108.54}, "sites": [["Li", "2e", 0, 0.0709, 0.25], ["Li", "2e", 0, 0.6469, 0.25], ["Li", "2f", 0.5, 0.8891, 0.25], ["Sb", "2f", 0.5, 0.3555, 0.25], ["O", "4g", 0.255, 0.1386, 0.0227], ["O", "4g", 0.2762, 0.3977, 0.5061]], "relaxed_in": "r²SCAN", "starting_structure": "a measured one from the Crystallography Open Database"}, "ground_state": {"method": "r²SCAN", "program": "our DFT code", "energy_above_hull_meV_per_atom": 0, "magnetic_order": "none"}, "notes_on_the_results": {"notes": ["VASP then ran HSE06 on two of the defect's structures and on the perfect cell, with the atoms held. Those are the states that were stable in r²SCAN or might become so, and the hybrid hasn't tested any other charge. The valence-band top is the perfect cell's highest level, moved by r²SCAN's step from its k-point to the true top, and the gap of 5.1 eV is HSE06's by our DFT code. These values leave out spin–orbit coupling, which hardly changes the ground state's gap.", "As the Fermi level rises through the gap, the defect's charge goes from 0 to −1. (0/−1) lies 1.00 eV above the valence-band top and 4.15 eV below the conduction-band bottom. No positive state was found to be stable in the gap (but no starting structure put a second hole into the first one's distortion).", "Counting from the valence-band top, the study from r²SCAN's energies, in the same gap, has (0/−1) at 1.67 eV. That study's energy at a charge of 0 isn't plain r²SCAN's, whose self-interaction tends to spread a carrier. The trapped hole's energy is taken from its orbital, as calculated in the same structure without that carrier.", "At a charge of −1, its 6 nearest O (at first 2.07 to 2.24 Å away) move about 0.1 Å outwards. At a charge of 0, with one unpaired electron and 80% of the atoms' spin on one O, its 6 nearest O (at first 2.07 to 2.24 Å away) move about 0.1 Å outwards.", "With self-interaction taken out, the study in r²SCAN traps a hole 1.67 eV from the valence-band top, at a charge of 0. Methods can differ by half an eV or more on such a carrier, even on one structure.", "HSE06 often makes so wide a gap too narrow, by a few tenths of an eV or, in the widest, by over 2 eV, so levels may lie further from one edge or both than is given, and one just inside the true gap may be missed."]}, "run_times": {"this_property": ["Our DFT code, r²SCAN single point (16 atoms, 60 k-points): 8 s on 4 vCPUs (Intel Xeon 6975P-C).", "Our DFT code, HSE06 single point with band energies (16 atoms, 45 k-points, bands at 2 k-points): 59 s on 16 vCPUs (Intel Xeon).", "Our DFT code, r²SCAN single point with band energies (16 atoms, 126 k-points, bands at 4 k-points): 13 s on 4 vCPUs (Intel Xeon 6975P-C).", "Our DFT code, r²SCAN DFPT Γ-point phonons, permittivity and Born charges with their ground state (16 atoms, 60 k-points, further k-points of its own for the field's response): 26 s on 16 vCPUs (AMD EPYC).", "pydefect, finite-size charge corrections, 18 runs: 2 to 5 s each on 4 vCPUs, summing to 52 s.", "Its runs, timed or not, include those on the perfect crystal, and the semilocal search for the defect's structures."]}}